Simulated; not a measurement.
{"formula": "Cs2RbMn3Cl9", "space_group": "R-3m", "property": "orbital make-up of the electronic states", "method": {"name": "r²SCAN+U+rVV10 (U = 1.7 eV on Mn), with Löwdin's projections of the states", "program": "our DFT code", "known_error": "In our tests on eleven compounds of Cr to Ni, VASP's U, which acts on other orbitals than our DFT code's, gave the d states 1 to 9 points more of the valence edge, in one made the lowest empty state another band's, and moved the d states' centre up by up to 0.4 eV and the anion's p down by up to 0.6 in the five where those were compared, while another choice of orbitals often changes a share by 10 to 60% of itself."}, "notes": ["Our DFT code projects the states on free atoms' orbitals, made orthogonal by Löwdin's method, and our own script averages over energy, so counts and shares are approximate.", "A shell's centre is the mean energy of the middle 80% of its filled states, over all its element's atoms, and its marks are the means around their 10% and 90% points. Its count includes its share of the bonds, so a formally empty shell has one too.", "Energies are from the valence-band top, and states are counted down to −12 eV, or −17 for Cs 5p, Rb 4p and Cl 3p. A shell may have gaps between its marks, so its centre is a mean and needn't be a level. Weight in a distant band can pull a mark far out, and the centre too.", "The U lowers the filled states of the shell that it acts on and raises the empty ones, so these figures depend on its size.", "The shares of the highest filled and the lowest empty state are means over any states that are degenerate with them. Those within 0.3 eV can differ, since a flatter band nearby can outweigh that state.", "The rest of the states lies in shells that aren't named, such as most elements' outer s, or in no orbital, as between the atoms. Most metals' empty p shells aren't projected on, so their neighbours' counts and shares take in part of that weight.", "The empty d shell of Cs isn't projected on, so the other atoms' shares take in part of that weight.", "These states are calculated without spin–orbit coupling, which would split Cs 5p and Rb 4p.", "The remaining notes are on the crystal's structure and ground state.", "In our tests on five chlorides and bromides, the gap in r²SCAN with a U was up to 1.5 eV too narrow.", "r²SCAN+U+rVV10 can choose the wrong magnetic order, or give one to a crystal that really has none."], "values": {"filled_shells": {"Cs 5p": {"electrons_per_atom": 6.0, "centre_eV": -6.6, "lower_mark_eV": -6.7, "upper_mark_eV": -6.2}, "Rb 4p": {"electrons_per_atom": 6.0, "centre_eV": -9.54, "lower_mark_eV": -9.6, "upper_mark_eV": -9.5}, "Mn 3d": {"electrons_per_atom": 5.2, "centre_eV": -2.72, "lower_mark_eV": -4.0, "upper_mark_eV": -0.5}, "Cl 3p": {"electrons_per_atom": 5.7, "centre_eV": -2.18, "lower_mark_eV": -3.9, "upper_mark_eV": -0.9}}, "shares_within_0.3_eV_of_the_valence_band_top_percent": {"Cl 3p": 63, "Mn 3d": 35, "the rest": 2}, "shares_within_0.3_eV_of_the_conduction_band_bottom_percent": {"Mn 3d": 90, "Cl 3p": 3, "the rest": 7}, "shares_of_the_highest_filled_state_percent": {"Cl 3p": 66, "Mn 3d": 33, "the rest": 1}, "shares_of_the_lowest_empty_state_percent": {"Mn 3d": 86, "Cl 3p": 3, "the rest": 11}}, "structure": {"cell": {"a": 7.182, "c": 27.098}, "sites": [["Cs", "6c", 0, 0, 0.22], ["Rb", "3a", 0, 0, 0], ["Mn", "3b", 0, 0, 0.5], ["Mn", "6c", 0, 0, 0.3849], ["Cl", "9e", 0.5, 0, 0], ["Cl", "18h", 0.1612, 0.8388, 0.5572]], "relaxed_in": "r²SCAN+U+rVV10 (U = 1.7 eV on Mn)", "starting_structure": "a calculated one, made by putting other elements into a structure from the Materials Project or the Crystallography Open Database and relaxing it with the learned potential PET-OMat"}, "ground_state": {"method": "r²SCAN+U+rVV10", "program": "our DFT code", "energy_above_hull_meV_per_atom": 2, "magnetic_order": "antiferromagnetic"}, "notes_on_the_results": {"notes": ["The highest energy at which Cs 5p holds most of the states is −6.47 eV, and the next band begins 1.60 eV above that. The highest energy at which Rb 4p holds most of the states is −9.47 eV, and the next band begins 2.65 eV above that."]}, "run_times": {"this_property": ["Our DFT code, r²SCAN+U+rVV10 single point with density of states (30 atoms, 4×4×4 k-mesh, 9×9×9 k-mesh for the density of states, spin-polarised): 10 min on 16 vCPUs (Intel Xeon)."]}}